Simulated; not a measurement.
{"formula": "CoFe2V3(PO4)6", "space_group": "P1", "property": "effective masses", "method": {"name": "r²SCAN+U without spin–orbit coupling or phonons, as the bare bands' conductivity masses, averaged over each edge's carriers at 300 K", "program": "The DFT code and BoltzTraP2 26.3.1"}, "notes": ["A carrier's mass is the harmonic mean over directions.", "The distance to the next band is the least at one k-point, among the states within 0.1 eV of the edge.", "A density-of-states mass is that of one band with both spins which would hold as many carriers.", "The moments are held in their order, which a real crystal may have lost at 300 K. Another order, even of nearly the same energy, can halve or double a heavy mass.", "Values are capped at 50 mₑ. A heavier mass is only rough, and the interpolation's noise can make it far too light.", "These masses can depend strongly on the U, and with the same U two codes differed by a quarter in one of our tests. Real carriers in such a crystal may hop as small polarons, which are left out.", "Coordinates of k are in the reciprocal axes of the conventional cell.", "The remaining notes are on the crystal's structure and ground state.", "In our tests on oxides, the gap in r²SCAN with a U missed measured ones by 0.5 eV on average, and was about as often too wide as too narrow.", "r²SCAN+U can choose the wrong magnetic order, or give one to a crystal that really has none.", "With a U, an order of the d orbitals can distort a crystal far more than it really does."], "caution": "Some of these results are doubtful; see the notes after them.", "values": {"electron_mass_mₑ": 32, "electron_masses_by_direction_mₑ": {"at 17° from c": 23, "at 18° from the normal to the bc plane": 40, "at 15° from the normal to the ac plane": 42}, "electron_density_of_states_mass_mₑ": 15, "effective_density_of_conduction_states_at_300_K_per_cm3": 1.4e+21, "conduction_bottom_at": "Γ", "distance_to_the_next_conduction_band_of_its_spin_eV": 0.0, "distance_to_the_conduction_bottom_of_the_other_spin_eV": 0.01, "hole_mass_mₑ": "over 50", "hole_masses_by_direction_mₑ": {"at 11° from c": "over 50", "at 14° from the normal to the bc plane": "over 50", "at 11° from the normal to the ac plane": "over 50"}, "hole_density_of_states_mass_mₑ": 19, "effective_density_of_valence_states_at_300_K_per_cm3": 2.1e+21, "valence_top_at": "near k = (0.3, 0.49, 0.63)", "distance_to_the_next_valence_band_of_its_spin_eV": 0.18, "distance_to_the_valence_top_of_the_other_spin_eV": 0.01}, "structure": {"cell": {"a": 8.349, "b": 8.442, "c": 8.45, "alpha": 60.78, "beta": 61.08, "gamma": 61.18}, "sites": [["Co", "1a", 0, 0, 0], ["Fe", "1a", 0.3594, 0.3621, 0.3608], ["Fe", "1a", 0.8595, 0.8627, 0.8613], ["V", "1a", 0.2135, 0.2146, 0.2159], ["V", "1a", 0.5016, 0.5054, 0.5045], ["V", "1a", 0.7163, 0.7176, 0.7175], ["P", "1a", 0.105, 0.4029, 0.8163], ["P", "1a", 0.3182, 0.9012, 0.6053], ["P", "1a", 0.4017, 0.8167, 0.107], ["P", "1a", 0.6036, 0.321, 0.902], ["P", "1a", 0.8115, 0.1087, 0.4021], ["P", "1a", 0.9012, 0.6061, 0.3222], ["O", "1a", 0.0498, 0.2482, 0.84], ["O", "1a", 0.1006, 0.4458, 0.306], ["O", "1a", 0.1246, 0.9004, 0.7624], ["O", "1a", 0.1658, 0.363, 0.9821], ["O", "1a", 0.247, 0.8375, 0.0519], ["O", "1a", 0.2673, 0.4375, 0.6183], ["O", "1a", 0.3033, 0.0981, 0.4432], ["O", "1a", 0.3585, 0.9837, 0.1669], ["O", "1a", 0.3775, 0.7478, 0.5229], ["O", "1a", 0.4332, 0.6208, 0.2713], ["O", "1a", 0.4418, 0.3022, 0.1002], ["O", "1a", 0.4786, 0.8637, 0.6725], ["O", "1a", 0.52, 0.3783, 0.7485], ["O", "1a", 0.6, 0.8074, 0.9432], ["O", "1a", 0.613, 0.2706, 0.4344], ["O", "1a", 0.6669, 0.4835, 0.8645], ["O", "1a", 0.7479, 0.5197, 0.3803], ["O", "1a", 0.7622, 0.1306, 0.9027], ["O", "1a", 0.8037, 0.9435, 0.5977], ["O", "1a", 0.8378, 0.0566, 0.2455], ["O", "1a", 0.8611, 0.6705, 0.4834], ["O", "1a", 0.8977, 0.7655, 0.1324], ["O", "1a", 0.9411, 0.6002, 0.8038], ["O", "1a", 0.9794, 0.1713, 0.3611]], "relaxed_in": "r²SCAN+U (U = 2.3 eV on Co, 2.5 eV on Fe and 1 eV on V)", "starting_structure": "a calculated one from the Materials Project"}, "ground_state": {"method": "r²SCAN+U", "program": "dft", "energy_above_hull_meV_per_atom": 41, "magnetic_order": "ferrimagnetic", "kind_of_order_is_decided_in_this_method": false}, "notes_on_the_results": {"notes": ["Holes, whose edge lies at a point near k = (0.3, 0.49, 0.63): 94 mₑ at 11° from c, 180 at 14° from the normal to the bc plane and 230 at 11° from the normal to the ac plane, with a harmonic mean of 140. Their density-of-states mass, that of one band with both spins which would hold as many carriers as all their valleys do, is 18.9 mₑ. At the edge's own wavevector, the next band of its spin lies 0.23 eV lower. Among the states within 0.1 eV of the edge, that vertical distance falls to about 0.18 eV. The other spin's edge lies about 0.01 eV lower.", "HSE06 puts the valence top at Γ, so the holes' masses may differ from these.", "The gap of these bands, 0.60 eV, is well under HSE06's, 1.27, but HSE06 can overstate the gaps of such compounds, so either may be the nearer.", "The remaining notes are on the crystal's structure and ground state.", "The crystal's relaxation began in space group R3 with 36 atoms in the primitive cell, and didn't keep that symmetry.", "The magnetic order is undecided, since the lowest states are too close to rank with confidence.", "The gap depends on the order: in r²SCAN+U and on the same k-points, another state, with opposed spins and no net moment, has a gap that is 0.14 eV narrower."], "on_the_method": {"known_error": "We have no test on magnets or on bands as narrow as its electrons' and holes', whose masses depend strongly on the functional and the U, and whose real carriers often hop as small polarons."}}, "run_times": {"this_property": ["r²SCAN+U single point with band energies, 5 runs (36 atoms, 144 k-points, spin-polarised): from 2.5 min (bands at 1 k-point) to 10 min (bands at 320 k-points) on 16 vCPUs (AMD EPYC), summing to 29 min.", "BoltzTraP2, band interpolation and Boltzmann transport (36 atoms, 9 bands, 315 irreducible k-points): 6 s on 4 vCPUs (Intel Xeon).", "Together these used 7.7 vCPU-hours."]}}